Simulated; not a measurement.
{"formula": "HgCdS2", "space_group": "Pna2_1", "property": "pair of antisites", "of": {"defect": "Cd and Hg on each other's sites", "charge": 0}, "method": {"name": "r²SCAN+rVV10 supercell, relaxed in a fixed cell", "program": "dft", "known_error": "It wasn't checked against measurement; in our tests larger cells changed it by up to 0.52 eV, and may change it by more where the two atoms aren't neighbours or leave their sites."}, "notes": ["Two nearby atoms of unlike elements, from among Cd and Hg, were exchanged in a supercell of 64 atoms that repeats every 12.9 Å, and all atoms were relaxed in the fixed cell.", "Only the neutral defect was calculated, though in a crystal with a gap a charged one may cost less.", "The values leave out spin–orbit coupling.", "The remaining notes are on the crystal's structure and ground state.", "Without spin–orbit coupling, a narrow gap in r²SCAN+rVV10 of a compound of Sb, Te, Hg or Tl can be too wide as well as too narrow."], "values": {"energy_to_exchange_two_nearby_atoms_eV": -0.01}, "structure": {"cell": {"a": 7.2, "b": 8.304, "c": 6.777}, "sites": [["Hg", "4a", 0.0834, 0.1245, 0], ["Cd", "4a", 0.0838, 0.6245, 0.0002], ["S", "4a", 0.0821, 0.6237, 0.6261], ["S", "4a", 0.0844, 0.1269, 0.6224]], "relaxed_in": "r²SCAN+rVV10", "starting_structure": "a calculated one from the Alexandria database"}, "ground_state": {"method": "r²SCAN+rVV10", "program": "dft", "energy_above_hull_meV_per_atom": 25, "magnetic_order": "none"}, "notes_on_the_results": {"notes": ["The pair is Cd–Hg (4.15 Å), whose exchange takes −0.01 eV. Since that is below zero, the crystal is lower with some atoms exchanged than in this order.", "The mean distance to the atoms that were nearest to each site goes from 2.53 to 2.55 Å with Hg on Cd's site (4 S) and from 2.55 to 2.54 Å with Cd on Hg's site (4 S).", "The crystal's gap in r²SCAN+rVV10 is 0.70 eV, and the swap leaves no level deep in it, and no free electrons or holes.", "A learned potential (PET-OMat) gave DFT its first guess, and found no other low minimum by pushing the atoms around this pair, leaving aside any in which it goes back."]}, "run_times": {"this_property": ["The learned potential PET-OMat, relaxations of a supercell with an antisite pair (64 atoms, 1 defect position): 29 s on 16 vCPUs (AMD EPYC).", "r²SCAN+rVV10 relaxation in a fixed cell, 2 runs (64 atoms, 2×2×2 k-mesh, 3 steps): 47 to 50 s each on 16 vCPUs (Intel Xeon).", "r²SCAN+rVV10 single point, 4 runs: from 13 s (16 atoms, 108 k-points) to 4.9 min (64 atoms, 3×3×3 k-mesh) on 16 vCPUs (Intel Xeon), summing to 9.1 min.", "r²SCAN+rVV10 single point (16 atoms, 32 k-points): 25 s on 4 vCPUs (Intel Xeon).", "Together these used 3.0 vCPU-hours.", "Its runs, timed or not, include those on the perfect crystal."]}}